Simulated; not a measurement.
{"formula": "Sc2Ti3Si4", "space_group": "P2_1/c", "property": "relaxed structure and formation energy", "method": {"name": "r²SCAN", "program": "dft", "known_error": "On alloys and other crystals with few anions or none in our tests, it missed measured formation enthalpies by 0.05 eV per atom and volumes by 1.5% on average. Its competing phases and elements may have used any of our builds. Put on one zero, their energies agreed within 0.13 meV per atom in nine of ten, but about one magnetic run in fifty ended in another state."}, "notes": ["A learned potential took the relaxation's first steps, and DFT finished it. No distortion of lower symmetry was looked for, except any that an order of spins or orbitals brings, so the crystal may be unstable against one.", "The hull is built from a list of measured and predicted phases of these elements, in the same method. Most of those were relaxed by a learned potential and then loosely by DFT, which in a few left the potential's cell as it was.", "In our tests the cohesive energies of 22 transition metals missed by 0.4 eV per atom on average, and a compound carries its elements' errors in proportion.", "The states at the Fermi level are averaged over about 0.1 eV.", "A label such as Ti1 counts that element's sites, in the structure's order.", "The formation energy is relative to hcp Sc (ferromagnetic in r²SCAN, unlike the real metal; the moments lower that metal by about 40 meV per Sc atom), ω-Ti (lower in r²SCAN than its usual form) and diamond Si.", "Our list of phases has no other structure of this formula, so none was compared."], "values": {"formation_energy_eV_per_atom": -0.87, "energy_above_hull_meV_per_atom": 0, "cohesive_energy_eV_per_atom": 5.4, "band_gap_eV": 0.0, "states_at_fermi_level_per_eV_per_atom": 0.7, "unenhanced_sommerfeld_coefficient_mJ_per_K2_per_mol_of_atoms": 1.65, "density_g_per_cm3": 3.88, "volume_Å3_per_atom": 16.43, "magnetic_order": "none", "dimensions_of_bonding": 3, "is_polar": false, "nearest_neighbours_Å": {"Si–Si": 2.42, "Ti–Si": 2.52, "Sc–Si": 2.72}, "neighbours": {"Sc": "7 Si at 2.72 to 3.02 Å, 8 Ti at 3.19 to 3.67 Å and 3 Sc (1 at 3.40 and 2 at 3.50 Å)", "Ti1": "6 Si (2 at 2.62, 2 at 2.70 and 2 at 2.73 Å), 4 Ti (2 at 2.94 and 2 at 2.98 Å) and 4 Sc (2 at 3.19 and 2 at 3.23 Å)", "Ti2": "6 Si at 2.52 to 2.64 Å, 4 Ti (1 at 2.94, 1 at 2.98 and 2 at 3.46 Å) and 6 Sc at 3.26 to 3.67 Å", "Si1": "1 Si at 2.42 Å, 5 Ti at 2.52 to 2.70 Å and 3 Sc (1 at 2.75, 1 at 2.80 and 1 at 2.91 Å)", "Si2": "1 Si at 2.45 Å, 4 Ti at 2.54 to 2.73 Å and 4 Sc at 2.72 to 3.02 Å"}, "lowest_mixture_of_other_formulas": [{"formula": "ScSi", "space_group": "Cmcm", "share_of_atoms": 0.37, "formation_energy_eV_per_atom": -0.87, "structure_is_from": "the Materials Project"}, {"formula": "ScTi4Si4", "space_group": "Pc", "share_of_atoms": 0.333, "formation_energy_eV_per_atom": -0.836, "structure_is_from": "our own calculations"}, {"formula": "Ti5Si3", "space_group": "P6_3/mcm", "share_of_atoms": 0.296, "formation_energy_eV_per_atom": -0.802, "structure_is_from": "the Materials Project"}], "energy_above_that_mixture_meV_per_atom": -32}, "structure": {"cell": {"a": 6.86, "b": 6.848, "c": 6.65, "beta": 108.85}, "sites": [["Sc", "4e", 0.3095, 0.1704, 0.4326], ["Ti", "2a", 0, 0, 0], ["Ti", "4e", 0.2461, 0.6802, 0.2521], ["Si", "4e", 0.0098, 0.1252, 0.6311], ["Si", "4e", 0.4194, 0.5336, 0.6358]], "relaxed_in": "r²SCAN", "before_relaxation": {"source": "a calculated one from the Alexandria database", "space_group": "P2_1/c", "cell": {"a": 6.867, "b": 6.856, "c": 6.664, "beta": 108.98}, "sites": [["Sc", "4e", 0.31, 0.17, 0.4331], ["Ti", "2a", 0, 0, 0], ["Ti", "4e", 0.2464, 0.6805, 0.2525], ["Si", "4e", 0.0106, 0.1258, 0.6318], ["Si", "4e", 0.4195, 0.5336, 0.6367]]}}, "notes_on_the_results": {"notes": ["The relaxed crystal is itself among the listed phases, one from Alexandria.", "No lower state came from starting with parallel or opposed spins. The first, coarse run had moments, which died in the relaxation."]}, "run_times": {"relaxation_and_ground_state": ["The learned potential PET-MAD, first guess at the structure, which DFT may not use (18 atoms): 14 s on 4 vCPUs (AMD EPYC).", "r²SCAN single point, 13 runs: from 9 s (18 atoms, 120 k-points, light settings) to 2.3 min (36 atoms, 63 k-points, spin-polarised, light settings) on 4 vCPUs, summing to 11 min.", "r²SCAN single point (36 atoms, 75 k-points, spin-polarised, light settings): 41 s on 16 vCPUs (AMD EPYC).", "r²SCAN relaxation, 2 runs (18 atoms, 150 k-points, spin-polarised, 5 steps): 30 to 38 s each on 16 vCPUs (AMD EPYC).", "r²SCAN single point with band energies (18 atoms, 150 k-points, bands at 243 k-points): 47 s on 4 vCPUs (AMD EPYC 9R45).", "Together these used 76 vCPU-minutes."]}}